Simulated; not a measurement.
{"formula": "VMnB4", "space_group": "P6/mmm", "property": "orbital make-up of the electronic states", "method": {"name": "r²SCAN, with Löwdin's projections of the states", "program": "our DFT code", "known_error": "In our tests on 61 crystals, our DFT code and VASP agreed within 0.05 eV on a centre and 1 point on a share nine times in ten, but another choice of orbitals often changes a share by 10 to 60% of itself, and typically moves a centre by 0.1 eV, or by 0.3 for an early metal's d and 0.7 for a metal's p."}, "notes": ["Our DFT code projects the states on free atoms' orbitals, made orthogonal by Löwdin's method, and our own script averages over energy, so counts and shares are approximate.", "A shell's centre is the mean energy of the middle 80% of its filled states, over all its element's atoms, and its marks are the means around their 10% and 90% points. Its count includes its share of the bonds, so a formally empty shell has one too.", "Energies are from the Fermi level, and states are counted down to −12 eV, or −17 for V 3d and B 2p. A shell may have gaps between its marks, so its centre is a mean and needn't be a level. Weight in a distant band can pull a mark far out, and the centre too.", "Densities of states are of both spins, and are converged to about 5%, except beside narrow peaks and in dips. Those at the Fermi level are averaged over about 0.1 eV, so beside a steep edge they take in its tail.", "The rest of the states lies in shells that aren't named, such as most elements' outer s, or in no orbital, as between the atoms. Most metals' empty p shells aren't projected on, so their neighbours' counts and shares take in part of that weight.", "The remaining notes are on the crystal's structure and ground state.", "r²SCAN can give a metal moments that are too large, or that the real one lacks, and can choose the wrong order."], "values": {"filled_shells": {"V 3d": {"electrons_per_atom": 3.9, "centre_eV": -3.46, "lower_mark_eV": -8.1, "upper_mark_eV": -0.5}, "Mn 3d": {"electrons_per_atom": 5.7, "centre_eV": -3.26, "lower_mark_eV": -6.5, "upper_mark_eV": -1.0}, "B 2p": {"electrons_per_atom": 2.6, "centre_eV": -6.32, "lower_mark_eV": -11.3, "upper_mark_eV": -2.9}}, "states_at_the_fermi_level_per_eV_per_atom": 0.3, "mean_states_per_eV_per_atom_in_ranges_from_the_fermi_level": {"−1.5 to 0 eV": 0.25, "−0.3 to 0 eV": 0.26, "0 to 0.3 eV": 0.3, "0 to 1.5 eV": 0.59}, "shares_at_the_fermi_level_percent": {"V 3d": 54, "Mn 3d": 31, "B 2p": 14, "the rest": 2}, "states_at_the_fermi_level_per_eV_per_atom_of_its_element": {"V 3d": 0.96, "Mn 3d": 0.55, "B 2p": 0.061}}, "structure": {"cell": {"a": 2.983, "c": 6.044}, "sites": [["V", "1a", 0, 0, 0], ["Mn", "1b", 0, 0, 0.5], ["B", "4h", "1/3", "2/3", 0.2501]], "relaxed_in": "r²SCAN", "starting_structure": "a calculated one from the Open Quantum Materials Database"}, "ground_state": {"method": "r²SCAN", "program": "our DFT code", "energy_above_hull_meV_per_atom": 24, "magnetic_order": "ferrimagnetic"}, "notes_on_the_results": {"notes": ["Within 1.5 eV of the Fermi level the density of states, per eV and atom and averaged over about 0.1 eV, is highest (0.91) at +1.40 eV. Within 1.5 eV of the Fermi level it is lowest (0.22) at −1.10 eV."]}, "run_times": {"this_property": ["Our DFT code, r²SCAN single point with density of states (6 atoms, 1,176 k-points, 6,875-point k-mesh for the density of states, spin-polarised): 12 s on 16 vCPUs (AMD EPYC)."]}}